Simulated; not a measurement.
{"formula": "Ti3Ta", "space_group": "Cmcm", "property": "plasma frequency and Fermi velocity", "method": {"name": "r²SCAN", "program": "The DFT code and BoltzTraP2 26.3.1", "known_error": "In our tests on 28 metals, its plasma frequencies missed the measured ones by 13% in the median and were mostly too high, most of all in the magnets Fe and FeSn, at 1.7 and 2.6 times the measured."}, "notes": ["BoltzTraP2 interpolated the bands from 1704 irreducible k-points. The sums over the Fermi surface are at 300 K, without spin–orbit coupling. The plasma frequency is Drude's, unscreened. All electrons are taken to have one mean free path λ, which isn't calculated. Correlations that make electrons heavier are left out."], "values": {"plasma_frequency_eV": 4.21, "rms_fermi_velocity_1e5_m_per_s": 3.31, "resistivity_times_mean_free_path_1e-16_ohm_m2": 9.71, "lowest_plasma_frequency_eV": 3.93, "highest_plasma_frequency_eV": 4.57, "resistivity_times_mean_free_path_along_best_axis_1e-16_ohm_m2": 8.13, "resistivity_times_mean_free_path_along_worst_axis_1e-16_ohm_m2": 11.9}, "structure": {"cell": {"a": 5.634, "b": 10.514, "c": 4.722}, "sites": [["Ti", "4c", 0, 0.0667, 0.25], ["Ti", "8g", 0.2496, 0.3188, 0.25], ["Ta", "4c", 0, 0.5714, 0.25]], "relaxed_in": "r²SCAN", "starting_structure": "a calculated one from the Open Quantum Materials Database"}, "ground_state": {"method": "r²SCAN", "program": "dft", "energy_above_hull_meV_per_atom": 86, "magnetic_order": "none"}, "notes_on_the_results": {"notes": ["The plasma frequency is 4.57 eV along b, 4.09 along c and 3.93 along a, with a root mean square of 4.21. On their own k-mesh, these sums have 1.08 states per eV and atom at the Fermi level.", "The resistivity times λ is 8.13 × 10⁻¹⁶ Ω m² along b, 9.77 along c and 11.9 along a, with a harmonic mean of 9.71."]}, "run_times": {"this_property": ["r²SCAN single point with band energies (8 atoms, 336 k-points, bands at 92 k-points): 30 s on 4 vCPUs (Intel Xeon).", "r²SCAN single point with band energies, 7 runs (8 atoms, 336 k-points): from 10 s (bands at 266 k-points) to 34 s (bands at 852 k-points) on 16 vCPUs (Intel Xeon), summing to 2.0 min.", "BoltzTraP2, band interpolation and Boltzmann transport, 4 runs (8 atoms, 11 bands): from 5 s (266 irreducible k-points) to 23 s (1,704 irreducible k-points) on 4 vCPUs (AMD EPYC), summing to 41 s.", "Together these used 36 vCPU-minutes."]}}